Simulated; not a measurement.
{"formula": "Cu3TaTe3Se", "space_group": "R3m", "property": "surface energy and band edges", "of": {"face": "(1 0 -1 1)", "terminations": ["half a plane of Cu, with Te at 1.35 Å beneath it as cut", "half a plane of Cu, with 2 Te at 1.41 Å beneath it as cut"]}, "method": {"name": "r²SCAN+rVV10 on a slab, with HSE06 for the band edges that are marked so", "program": "dft", "known_error": "In our tests on ten faces, ionisation energies were on average 0.4 eV off in HSE06 and 0.8 in r²SCAN, and up to 1.1 and 1.7 too low (MgO), and seven faces' affinities 0.3 and 0.4 eV off on average, and up to 0.9 and 1.2; the surface energy is untested."}, "notes": ["The cut leaves half of one plane on each side, and a face that ends in a whole plane can have very different values.", "The slab's two sides differ, so its energy and stress are their means, and any pair of numbers is in the order of the terminations.", "The slab is bare and stoichiometric. A learned potential (PET-OMat) chose its cut and starting positions, from which r²SCAN+rVV10 relaxed it, with its middle held. A reconstruction may have been missed.", "The values leave out spin–orbit coupling.", "The remaining notes are on the crystal's structure and ground state.", "r²SCAN+rVV10 puts Cu's and Ag's filled d levels too high, so such a compound's gap is typically 0.6 to 1.1 eV too narrow, and can close."], "caution": "Some of these results are doubtful; see the notes after them.", "values": {"mean_surface_energy_J_per_m2": 0.56, "ionisation_energy_eV": [4.51, 4.34], "electron_affinity_eV": [3.29, 3.12], "ionisation_energy_hse06_eV": [4.73, 4.56], "electron_affinity_hse06_eV": [3.04, 2.87], "mean_tensile_surface_stress_averaged_over_directions_N_per_m": 0.0, "outer_atoms_move_out_from_slab_middle_A": [{"Cu": -0.35}, {"Cu": -0.35}]}, "structure": {"cell": {"a": 8.21, "c": 10.213}, "sites": [["Cu", "9b", 0.1645, 0.8355, 0], ["Ta", "3a", 0, 0, 0.1674], ["Te", "9b", 0.1757, 0.8243, 0.2537], ["Se", "3a", 0, 0, 0.9283]], "relaxed_in": "r²SCAN+rVV10", "starting_structure": "a guess, made by putting other elements into another crystal's structure, and relaxing or resizing it with learned potentials", "slab": {"atoms": 64, "thickness_A": 23.3, "surface_cell": {"a": 8.21, "b": 8.3, "gamma": 90.0}}}, "ground_state": {"method": "r²SCAN+rVV10", "program": "dft", "energy_above_hull_meV_per_atom": 2, "magnetic_order": "none"}, "notes_on_the_results": {"notes": ["The cut breaks 4.4 Cu–Te (2.58 to 2.60 Å) and 1.5 Cu–Se (2.45 Å) bonds per nm², besides 2.9 Cu–Ta (2.90 to 2.94 Å) contacts, for the two new faces together.", "Another cut of this face, which the learned potential puts about as low or lower, wasn't calculated to the end or failed a check."]}, "run_times": {"this_property": ["The learned potential PET-OMat, first guess at the structure, which DFT may not use (8 atoms): 11 s on 4 vCPUs (AMD EPYC).", "The learned potential PET-OMat, screening and relaxations of candidate slabs, 4 runs (at most 128 atoms): from 42 s (1 face) to 2.4 min (12 faces) on 16 vCPUs, summing to 5.5 min.", "r²SCAN+rVV10 single point, 19 runs: from 20 s (24 atoms, 12 k-points, cell with vacuum) to 2.3 min (40 atoms, 70 k-points, cell with vacuum) on 16 vCPUs (AMD EPYC), summing to 16 min.", "r²SCAN+rVV10 single point, 8 runs: from 15 s (8 atoms, 80 k-points) to 46 s (32 atoms, 9 k-points, cell with vacuum) on 4 vCPUs (AMD EPYC), summing to 3.4 min.", "r²SCAN+rVV10 relaxation in a fixed cell, 9 runs (cell with vacuum): from 17 s (32 atoms, 4 k-points, 5 steps) to 69 s (64 atoms, 4 k-points, 5 steps) on 16 vCPUs (AMD EPYC), summing to 5.5 min.", "r²SCAN+rVV10 single point with band energies, 4 runs (cell with vacuum): from 1.8 min (40 atoms, 12 k-points, bands at 29 k-points) to 1.9 min (64 atoms, 9 k-points, bands at 16 k-points) on 16 vCPUs (AMD EPYC), summing to 7.3 min.", "r²SCAN+rVV10 single point with band energies, 2 runs (8 atoms, bands at 1 k-point): 8 s (32 k-points) and 10 s (108 k-points) on 4 vCPUs (AMD EPYC).", "HSE06 single point with band energies (8 atoms, 108 k-points, bands at 3 k-points): 84 s on 16 vCPUs (AMD EPYC).", "HSE06 single point, 4 runs (cell with vacuum): from 65 s (24 atoms, 6 k-points) to 2.9 min (32 atoms, 9 k-points) on 16 vCPUs (AMD EPYC), summing to 7.7 min.", "Together these used 12 vCPU-hours.", "These runs were for 6 cuts of its faces together."]}}